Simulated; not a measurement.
{"title": "Diffusion of Sn through V₂N, by V vacancies", "series": ["Guests in V₂N, on the V site", "Sn in conducting nitrides, on a metal's site"], "method": "Plane-wave PAW DFT in our DFT code, in a neutral periodic cell of the ideal crystal, of fixed size, at 0 K, with no zero-point energy or spin–orbit coupling. The learned potential PET-MAD-S 1.6 proposed starting structures, and gives none of the values. r²SCAN relaxed them with quicker settings: a 2×2×2 k-mesh, a smearing of 0.2 eV, coarser grids, larger cores for a host's late metals, and plane waves that fade out around 390 eV. r²SCAN's energies are single points at those structures, on a 6×6×6 mesh (interpolated from a coarser one) with that cutoff at 510 eV and a search for lower electronic and magnetic states, and are extrapolated from a smearing of 0.1 eV to none. PBEsol, RPBE and optB86b-vdW gave single points on the coarse mesh, with spin only where r²SCAN has moments and with those structures stretched to each one's own lattice, and take r²SCAN's correction for the mesh.", "search": "The potential found 30 forms and tried 120 paths between them. r²SCAN then made 23 relaxations, screened the saddles that could matter by single points, and made 23 climbing-image elastic bands, from bent starts. No saddle's vibrations were calculated. The search allows one vacancy, within 5.0 Å of the guest, and at most one host atom on a wrong site, so it leaves out clusters of vacancies. This is diffusion through the perfect lattice, while in a real film grain boundaries are often much faster.", "definitions": "The migration barrier is the highest saddle of the lowest path found on which the guest can travel without end, over the defect's lowest form. The pair has to travel as a whole, so the vacancy must also get round the guest, or leave it and come back. A binding energy is positive where the two attract. The activation energies are the highest saddle over the lone guest on its site, with and without the cost of making the vacancy, and hold at low temperature while few guests are paired. But where a vacancy costs less than the binding energy, most guests on these sites are paired in equilibrium, so the one with equilibrium vacancies counts from the pair, and equals the migration barrier. Clusters aren't allowed for. A guest that prefers another sort of site has to pay that difference too. A removed host atom goes to a reservoir at either of two limits. Each is where the host meets that pure element (body-centred cubic V; N₂ gas) or, if that comes first, where the other element's vacancies cost nothing. Each method has its own limits, which are named as in r²SCAN. These are outer bounds, which ignore antisites, the host's other compounds and any that the guest would form. A relaxation volume is by how much the defect would swell the crystal at a fixed shape (which the bulk modulus also assumes), and directions are on the conventional cell's three axes.", "known_errors": "Against measurements, the main method's activation energies with equilibrium vacancies, taken at a pure element's chemical potential or midway between the two and not at these records' narrower limits, were 51% off on average (2.25 eV, and at worst 101% too high, for Mo in MoSi₂) for 10 cases in TiC, ZrC, NbC, NiAl, MoSi₂, TiSi₂, CoSi₂ and TiN, and 9 were too high. That misses our mark for the values. The other functionals erred alike. The cell's size and the search's limits explain a part. The rest, which wasn't tested, is probably that real samples are off stoichiometry, and diffuse by clusters of defects or along boundaries. So diffusion in a real film may be many decades faster. The barrier wasn't checked apart from the other terms. In tests, a final mesh 1.6 times as dense moved 9 barriers by 0.01 eV on average (0.4% of their size, and 0.03 eV at most), and 21 vacancies' formation energies by 0.03 eV on average (1.4% of their size, and 0.13 eV at most). Cells of twice the size moved 14 barriers by 0.09 eV on average (3.0% of their size, and 0.39 eV at most), and 12 vacancies' formation energies by 0.07 eV on average (2.3% of their size, and 0.29 eV at most). VASP in our DFT code's place moved 7 barriers by 0.01 eV on average (0.3% of their size, and 0.02 eV at most), and 4 vacancies' formation energies by 0.01 eV on average (0.3% of their size, and 0.02 eV at most). The search can miss a lower path or form. Of 53 routes that a test searched again, twice as hard and with other potentials, 4 ended with a saddle or a resting form over 0.1 eV lower, and 2 with one that much higher, by up to 23% of the barrier. Binding energies are less sure in proportion. The denser mesh moved 7 of them by 0.03 eV on average (9% of their size, and 0.06 eV at most), and the larger cells moved 10 by 0.04 eV (10%, and 0.14 eV at most).", "doubts": ["Some of these results are doubtful; see the notes after them."], "host": {"name": "V₂N", "structure": "ε-Fe₂N type, a hexagonal metal with half its octahedral holes filled", "space_group": "P-31m (162)", "r²SCAN lattice constants, Å": [4.876, 4.876, 4.515], "r²SCAN bulk modulus, GPa": 287, "supercell": "108 sites, at least 10.75 Å from their images", "formation energy, eV per atom": {"r²SCAN": -1.1, "PBEsol": -1.12, "RPBE": -0.85, "optB86b-vdW": -1.1}, "r²SCAN mean Bader charges, e": {"V": 0.89, "N": -1.79}, "r²SCAN chemical potentials, in eV from the pure elements'": {"V-rich": {"V": 0.0, "N": -3.29}, "N-rich": {"V": -1.64, "N": 0.0}}}, "values": {"migration barrier, eV": {"r²SCAN": 3.6, "PBEsol": 3.7, "RPBE": 3.47, "optB86b-vdW": 3.65}, "vacancy's formation energy, eV": {"against pure V": {"r²SCAN": 2.77, "PBEsol": 3.0, "RPBE": 2.48, "optB86b-vdW": 2.88}, "V-rich": {"r²SCAN": 2.77, "PBEsol": 3.0, "RPBE": 2.48, "optB86b-vdW": 2.88}, "N-rich": {"r²SCAN": 1.13, "PBEsol": 1.31, "RPBE": 1.21, "optB86b-vdW": 1.23}}, "activation energy with equilibrium vacancies, eV": {"V-rich": {"r²SCAN": 4.94, "PBEsol": 5.29, "RPBE": 4.6, "optB86b-vdW": 5.05}, "N-rich": {"r²SCAN": 3.6, "PBEsol": 3.7, "RPBE": 3.47, "optB86b-vdW": 3.65}}, "binding energy of the lowest pair, eV": {"r²SCAN": 1.42, "PBEsol": 1.41, "RPBE": 1.35, "optB86b-vdW": 1.47}, "activation energy at a fixed concentration of vacancies, eV": {"r²SCAN": 2.17, "PBEsol": 2.29, "RPBE": 2.11, "optB86b-vdW": 2.17}, "r²SCAN binding energy of a pair 4.88 Å apart, partly with the quicker settings, eV": 0.07, "the path's highest hop that moves the guest": {"in which": "an atom of V moves 2.73 Å and the guest moves 1.36 Å", "its top over the lowest pair, eV": {"r²SCAN": 3.52, "PBEsol": 3.67, "RPBE": 3.41, "optB86b-vdW": 3.59}}, "directions": "That barrier is for travel along [0 0 1] or any equivalent. A vacancy that goes further than 5.0 Å from the guest wasn't tried, and might open more directions at that barrier.", "migration barrier in all three dimensions (an upper bound), eV": {"r²SCAN": 3.61, "PBEsol": 3.71, "RPBE": 3.47, "optB86b-vdW": 3.65}, "agreement": "r²SCAN, PBEsol, RPBE and optB86b-vdW put the migration barrier from 3.47 to 3.70 eV, a spread of 6% of r²SCAN's value."}, "rates": {"about": "Each is log₁₀ of a rate in s⁻¹, as ν exp(−E/kT) with that functional's energy. ν is 5.5 THz, the frequency in a sine-shaped well of the limiting hop's r²SCAN height, length and mass. That leaves out the entropy and the number of equivalent hops, which can add two or more decades, and an error of 0.1 eV is 0.75 decades at 400 °C.", "one pair's passages over the highest saddle": {"100 °C": {"r²SCAN": -35.8, "PBEsol": -37.3, "RPBE": -34.1, "optB86b-vdW": -36.5}, "400 °C": {"r²SCAN": -14.2, "PBEsol": -15.0, "RPBE": -13.2, "optB86b-vdW": -14.6}, "800 °C": {"r²SCAN": -4.1, "PBEsol": -4.7, "RPBE": -3.5, "optB86b-vdW": -4.4}}}, "the lowest form, in r²SCAN": {"form": "The guest lies off the sites, 1.2 Å from the nearest. Empty or shared sites: N (1.2 Å from the guest), V (1.4 Å from the guest), V (1.4 Å from the guest). An atom of N (3.6 Å from the guest) lies off the sites, 1.93 Å from an atom of V.", "guest's nearest atoms' distances, Å": {"V": [2.52, 2.54, 2.67, 2.67, 2.96, 3.02, 3.26], "N": [2.81, 2.85]}, "guest's Bader charge, e": -0.42, "guest's Bader volume, Å³": 23.1, "guest's moment, μB": 0.0, "relaxation volume, Å³": 7.0, "atoms around the guest (x y z from it, Å)": "V -1.84 1.27 -1.17; V 1.84 1.28 1.20; V 1.70 -1.67 1.20; V -1.66 -1.66 -1.28; N 0.04 -1.65 2.27; N 0.00 -1.64 -2.34; V -0.79 2.67 1.02; V 0.86 2.66 -1.15; V -0.74 -2.99 1.07; N -2.42 -0.22 2.24; V 0.79 -3.00 -1.16; N 2.48 -0.21 2.28; N -2.44 -0.19 -2.33; N 2.49 -0.20 -2.32"}, "the highest saddle, in r²SCAN": {"on a hop in which": "an atom of V moves 2.75 Å", "that atom's nearest atoms' distances, Å": {"N": [1.93, 2.06, 2.12], "V": [2.3, 2.45]}, "guest's nearest atoms' distances, Å": {"N": [2.22, 2.24, 2.3], "V": [2.73, 2.76, 2.76, 2.81, 2.83, 2.83, 2.84, 2.88, 2.89, 2.89, 2.89]}, "guest's Bader charge, e": 0.24, "guest's Bader volume, Å³": 17.6, "guest's moment, μB": 0.0, "relaxation volume, Å³": 8.0, "atoms around the guest (x y z from it, Å)": "N -0.89 -1.57 -1.30; N -0.97 1.53 1.30; N 1.79 0.08 -1.44; V 2.36 1.37 0.00; V 0.78 -1.46 2.20; V 0.76 1.37 2.26; V -1.70 -0.05 2.23; V 2.43 -1.43 -0.09; V -0.06 2.83 0.09; V -2.50 1.35 0.03; V -0.05 -2.88 -0.06; V -1.68 -0.11 -2.35; V 0.83 -1.46 -2.35; V -2.47 -1.50 -0.04; N 1.52 2.82 -1.03; N 1.59 -2.86 1.07; N -3.28 -0.07 -1.16"}, "path": {"about": "Energies here are r²SCAN's with the quicker settings, over form A, which is the lowest with the final ones. These hops can be repeated without end, and each round advances the guest by 4.51 Å along [0 0 1] on average.", "forms": {"A": {"energy, eV": 0.0, "form": "The guest lies off the sites, 1.2 Å from the nearest. Empty or shared sites: N (1.2 Å from the guest), V (1.4 Å from the guest), V (1.4 Å from the guest). An atom of N (3.6 Å from the guest) lies off the sites, 1.93 Å from an atom of V."}, "B": {"energy, eV": 1.57, "form": "The guest lies off the sites, 0.78 Å from the nearest. Empty or shared sites: V (0.8 Å from the guest), N (1.4 Å from the guest), V (2.0 Å from the guest). An atom of N (2.3 Å from the guest) lies off the sites, 1.79 Å from an atom of V."}, "C": {"energy, eV": 0.76, "form": "The guest lies off the sites, 1.43 Å from the nearest. Empty sites: V (1.4 Å from the guest), V (1.4 Å from the guest)."}, "D": {"energy, eV": 1.39, "form": "The guest is on a site of V, 0.11 Å from its centre. Empty site: V (4.8 Å from the guest)."}, "E": {"energy, eV": 1.06, "form": "The guest is on a site of V, 0.22 Å from its centre. Empty site: V (2.6 Å from the guest)."}, "F": {"energy, eV": 1.43, "form": "The guest is on a site of V, 0.1 Å from its centre. Empty site: V (4.9 Å from the guest)."}, "G": {"energy, eV": 1.26, "form": "The guest is on a site of V, 0.1 Å from its centre. Empty site: V (2.8 Å from the guest)."}}, "hops": [{"from": "A", "to": "B", "in which": "an atom of N moves 2.05 Å", "top, eV": 2.26}, {"from": "B", "to": "C", "in which": "an atom of N moves 1.54 Å", "top, eV": 1.73}, {"from": "C", "to": "D", "in which": "an atom of V moves 2.73 Å and the guest moves 1.36 Å", "top, eV": 3.6}, {"from": "D", "to": "E", "in which": "an atom of V moves 2.63 Å", "top, eV": 3.23}, {"from": "E", "to": "F", "in which": "an atom of V moves 2.79 Å", "top, eV": 3.58}, {"from": "F", "to": "G", "in which": "an atom of V moves 2.75 Å", "top, eV": 3.65}, {"from": "G", "to": "G", "in which": "the guest moves 2.81 Å", "top, eV": null, "note": "Its top wasn't converged in DFT, but was judged to lie below the highest."}, {"from": "G", "to": "F", "in which": "an atom of V moves 2.75 Å", "top, eV": 3.65}, {"from": "F", "to": "E", "in which": "an atom of V moves 2.79 Å", "top, eV": 3.58}, {"from": "E", "to": "D", "in which": "an atom of V moves 2.63 Å", "top, eV": 3.23}, {"from": "D", "to": "C", "in which": "an atom of V moves 2.73 Å and the guest moves 1.36 Å", "top, eV": 3.6}, {"from": "C", "to": "B", "in which": "an atom of N moves 1.54 Å", "top, eV": 1.73}, {"from": "B", "to": "A", "in which": "an atom of N moves 2.05 Å", "top, eV": 2.26}]}, "notes_on_the_results": {"doubts": ["The host's atoms are arranged otherwise in the lowest pair than round the lone vacancy. The other methods take r²SCAN's choice for each, which may itself make their binding energies differ."]}, "run_times": ["r²SCAN relaxation of the perfect supercell, in our DFT code (108 atoms): 55 s on 16 vCPUs (AMD EPYC).", "r²SCAN single points at the full cutoff, on the fine mesh with a search for lower electronic states, and on the coarse mesh, in our DFT code, 2 runs (107 to 108 atoms): 657 to 684 s each on 16 vCPUs (AMD EPYC).", "single points in PBEsol, RPBE, optB86b-vdW, in our DFT code, 2 runs (107 to 108 atoms): 103 to 105 s each on 8 vCPUs (AMD EPYC).", "relaxations of a reference crystal or molecule in each functional, in our DFT code, 8 runs (1 to 9 atoms): 8 to 49 s each on 8 vCPUs (AMD EPYC).", "a search for forms and paths with the learned potential PET-MAD-S 1.6, which only proposes structures (107 atoms): 1,030 s on 8 vCPUs (Intel Xeon).", "a stretch of the search for the lowest path, which is many r²SCAN relaxations and elastic bands, in our DFT code (107 atoms): 405 s on one H100.", "r²SCAN single points at the full cutoff, on the fine mesh with a search for lower electronic states, and on the coarse mesh, in our DFT code, 7 runs (107 to 108 atoms): 42 to 56 s each on one H100.", "single points in PBEsol, RPBE, optB86b-vdW, in our DFT code, 2 runs (107 to 108 atoms): 11 to 134 s each on one H100.", "a search for single sites' forms with the learned potential PET-MAD-S 1.6, which only proposes structures, 2 runs (107 to 108 atoms): 64 to 533 s each on 4 vCPUs (AMD EPYC, Intel Xeon).", "r²SCAN relaxations of one site, in our DFT code, 2 runs (107 to 108 atoms): 83 to 436 s each on 8 vCPUs (AMD EPYC, AMD EPYC 9755)."]}